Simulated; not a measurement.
{"formula": "Zn2P2Se6", "space_group": "C2/m", "property": "infrared spectrum", "method": {"name": "r²SCAN+rVV10, from the harmonic vibrations at Γ and the Born charges, with the response to a field in r²SCAN", "program": "dft", "known_error": "In our tests of r²SCAN on 200 measured infrared and Raman lines of 41 crystals, half of the frequencies were within 1.6% and nine in ten within 7%, soft ones worst, but no intensity was compared with a measurement."}, "notes": ["By symmetry, the optical modes are 8Ag + 7Bg, seen in Raman spectra alone; and 5Au + 7Bu, seen in infrared spectra alone.", "Only a few kinds of bond are examined in naming a mode's motion, so it may also stretch others.", "The lines are at their harmonic, transverse frequencies. Stability away from Γ wasn't calculated. Intensities are areas, averaged over directions and for a mole of the formula as it's written. A relative one has the largest as 100, and is null where symmetry forbids the line. Brackets give the direction of the field that is absorbed. Only the main shares of the kinetic energy are given.", "The remaining notes are on the crystal's structure and ground state.", "The gap in r²SCAN+rVV10 is typically 20 to 30% too narrow, by our tests."], "caution": "Some of these results are doubtful; see the notes after them.", "structure": {"cell": {"a": 6.274, "b": 10.868, "c": 7.045, "beta": 106.91}, "sites": [["Zn", "4g", 0, 0.1673, 0], ["P", "4i", 0.4461, 0, 0.8353], ["Se", "4i", 0.2428, 0, 0.2477], ["Se", "8j", 0.25, 0.3311, 0.2487]], "relaxed_in": "r²SCAN+rVV10", "starting_structure": "a calculated one, made by putting other elements into a structure from the Materials Project or the Crystallography Open Database and relaxing it with the learned potential PET-OMat"}, "values": {"infrared_active_lines": 12, "strongest_line_cm-1": 434, "its_intensity_km_per_mol": 572, "total_intensity_km_per_mol": 2178, "highest_polar_longitudinal_frequency_cm-1": 452, "lines": [{"frequency_cm-1": 45, "symmetry": "Bg", "relative_intensity": null, "raman_active": true, "kinetic_energy": "Zn 54%, Se 46%"}, {"frequency_cm-1": 57, "symmetry": "Ag", "relative_intensity": null, "raman_active": true, "kinetic_energy": "Se 82%", "motion": "turns P₂Se₆ groups"}, {"frequency_cm-1": 58, "symmetry": "Bg", "relative_intensity": null, "raman_active": true, "kinetic_energy": "Se 79%, Zn 17%", "motion": "turns P₂Se₆ groups"}, {"frequency_cm-1": 91, "symmetry": "Bu (⊥ b)", "relative_intensity": 63, "raman_active": false, "kinetic_energy": "Zn 70%, Se 28%", "motion": "stretches Zn–Se"}, {"frequency_cm-1": 93, "symmetry": "Au (∥ b)", "relative_intensity": 64, "raman_active": false, "kinetic_energy": "Zn 72%, Se 26%", "motion": "stretches Zn–Se"}, {"frequency_cm-1": 104, "symmetry": "Bg", "relative_intensity": null, "raman_active": true, "kinetic_energy": "Zn 67%, Se 33%"}, {"frequency_cm-1": 105, "symmetry": "Ag", "relative_intensity": null, "raman_active": true, "kinetic_energy": "Zn 68%, Se 32%"}, {"frequency_cm-1": 107, "symmetry": "Bu (⊥ b)", "relative_intensity": 0, "raman_active": false, "kinetic_energy": "Se 92%", "motion": "bends P₂Se₆ groups"}, {"frequency_cm-1": 108, "symmetry": "Au (∥ b)", "relative_intensity": 0, "raman_active": false, "kinetic_energy": "Se 94%", "motion": "bends P₂Se₆ groups"}, {"frequency_cm-1": 111, "symmetry": "Bu (⊥ b)", "relative_intensity": 3, "raman_active": false, "kinetic_energy": "Zn 49%, P 31%, Se 20%", "motion": "stretches Zn–Se"}, {"frequency_cm-1": 120, "symmetry": "Au (∥ b)", "relative_intensity": 0, "raman_active": false, "kinetic_energy": "Se 100%", "motion": "bends P₂Se₆ groups"}, {"frequency_cm-1": 126, "symmetry": "Bg", "relative_intensity": null, "raman_active": true, "kinetic_energy": "Se 56%, Zn 44%", "motion": "turns P₂Se₆ groups"}, {"frequency_cm-1": 142, "symmetry": "Bg", "relative_intensity": null, "raman_active": true, "kinetic_energy": "Se 81%, Zn 16%", "motion": "bends P₂Se₆ groups"}, {"frequency_cm-1": 144, "symmetry": "Ag", "relative_intensity": null, "raman_active": true, "kinetic_energy": "Se 81%, Zn 16%", "motion": "bends P₂Se₆ groups"}, {"frequency_cm-1": 152, "symmetry": "Bu (⊥ b)", "relative_intensity": 17, "raman_active": false, "kinetic_energy": "Se 89%", "motion": "bends P₂Se₆ groups"}, {"frequency_cm-1": 154, "symmetry": "Au (∥ b)", "relative_intensity": 17, "raman_active": false, "kinetic_energy": "Se 89%", "motion": "bends P₂Se₆ groups"}, {"frequency_cm-1": 155, "symmetry": "Ag", "relative_intensity": null, "raman_active": true, "kinetic_energy": "Se 99%", "motion": "bends P₂Se₆ groups"}, {"frequency_cm-1": 166, "symmetry": "Bg", "relative_intensity": null, "raman_active": true, "kinetic_energy": "Se 90%", "motion": "bends P₂Se₆ groups"}, {"frequency_cm-1": 167, "symmetry": "Ag", "relative_intensity": null, "raman_active": true, "kinetic_energy": "Se 90%", "motion": "bends P₂Se₆ groups"}, {"frequency_cm-1": 196, "symmetry": "Bu (⊥ b)", "relative_intensity": 8, "raman_active": false, "kinetic_energy": "Se 70%, Zn 27%", "motion": "stretches Zn–Se"}, {"frequency_cm-1": 223, "symmetry": "Ag", "relative_intensity": null, "raman_active": true, "kinetic_energy": "Se 97%"}, {"frequency_cm-1": 311, "symmetry": "Bu (⊥ b)", "relative_intensity": 8, "raman_active": false, "kinetic_energy": "P 56%, Se 39%", "motion": "stretches P–Se symmetrically"}, {"frequency_cm-1": 434, "symmetry": "Bu (⊥ b)", "relative_intensity": 100, "raman_active": false, "kinetic_energy": "P 81%, Se 19%", "motion": "stretches P–Se antisymmetrically"}, {"frequency_cm-1": 435, "symmetry": "Au (∥ b)", "relative_intensity": 100, "raman_active": false, "kinetic_energy": "P 80%, Se 19%", "motion": "stretches P–Se antisymmetrically"}, {"frequency_cm-1": 446, "symmetry": "Ag", "relative_intensity": null, "raman_active": true, "kinetic_energy": "P 84%, Se 15%", "motion": "stretches P–Se antisymmetrically"}, {"frequency_cm-1": 446, "symmetry": "Bg", "relative_intensity": null, "raman_active": true, "kinetic_energy": "P 84%", "motion": "stretches P–Se antisymmetrically"}, {"frequency_cm-1": 483, "symmetry": "Ag", "relative_intensity": null, "raman_active": true, "kinetic_energy": "P 96%"}]}, "ground_state": {"method": "r²SCAN+rVV10", "program": "dft", "energy_above_hull_meV_per_atom": 0, "magnetic_order": "none"}, "notes_on_the_results": {"notes": ["The second strongest line, at 435 cm⁻¹, is 100% as strong as the strongest, so a small error could make them change places.", "The Born charges, as means over directions and each element's atoms, are 2.57 for Zn, 1.96 for P and −1.51 for Se. A line's dipole needn't follow from the mean Born charges, since their principal values run from 1.41 to 3.14 for Zn, from 0.51 to 2.68 for P and from −2.31 to −0.61 for Se."]}, "run_times": {"this_property": ["r²SCAN+rVV10 finite-difference Γ-point phonons with their ground state (10 atoms, 80 k-points): 88 s on 16 vCPUs (Intel Xeon).", "r²SCAN DFPT permittivity and Born charges with their ground state (10 atoms, 80 k-points, further k-points of its own for the field's response): 2.3 min on 16 vCPUs (Intel Xeon).", "Together these used 61 vCPU-minutes."]}}